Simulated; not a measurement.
{"formula": "PbCl2", "space_group": "Pnma", "property": "relaxed structure and ground state", "method": {"name": "AM05", "program": "VASP 6.6.1", "in_general": "The crystal is relaxed with density functional theory in VASP, a plane-wave PAW code, using AM05, a GGA functional, with spin. DFT starts from a learned potential's guess (PET-MAD or PET-OMat) where that lies near the starting structure, and from the starting structure too where the guess goes far. A few collinear magnetic orders are tried wherever a moment survives, and the relaxation keeps the starting symmetry unless such an order lowers it. All this is at 0 K, for perfectly ordered crystals, without zero-point energy, spin–orbit coupling, a Hubbard U or long-range dispersion forces. VASP gives the energies, forces and stresses, and our own optimiser moves the atoms and the cell, with the stress corrected for the finite cutoff.", "caveats": ["Spin–orbit coupling, which is left out, may narrow this gap. In our tests on 186 insulators with lead, pooled over methods from PBE and r²SCAN to hybrids and G₀W₀, it took 0.3 eV off the gap in the median, and up to 1.4."]}, "structure": {"cell": {"a": 7.685, "b": 4.516, "c": 9.323}, "sites": [["Pb", "4c", 0.2351, 0.25, 0.0816], ["Cl", "4c", 0.0096, 0.25, 0.8472], ["Cl", "4c", 0.1416, 0.25, 0.4162]], "relaxed_in": "AM05", "starting_structure": "a measured one from the Crystallography Open Database", "before_relaxation": {"space_group": "Pnma", "cell": {"a": 7.608, "b": 4.525, "c": 9.03}, "sites": [["Pb", "4c", 0.2383, 0.25, 0.0956], ["Cl", "4c", 0.0232, 0.25, 0.837], ["Cl", "4c", 0.139, 0.25, 0.4258]]}}, "values": {"volume_Å3_per_atom": 26.96, "density_g_per_cm3": 5.71, "band_gap_eV": 3.77, "least_direct_gap_eV": 3.91, "magnetic_order": "none"}, "measured": ["Measured at an unlisted temperature: a = 7.608 Å, b = 4.525 Å and c = 9.030 Å (Wyckoff, Crystal Structures, volume 1, 1963; COD 9009195). The relaxed volume is 4.1% larger. In the measured cell, the relaxed fractional coordinates put every atom within 0.14 Å of its measured place."], "notes_on_the_results": {"notes": ["Relaxed PbCl₂: space group Pnma, 12 atoms in the primitive cell, 26.96 Å³ per atom, 5.71 g/cm³", "Neighbours: Pb has 7 Cl at 2.79 to 3.20 Å. Cl1 has 3 Pb (1 at 2.79 and 2 at 3.01 Å). Cl2 has 4 Pb (2 at 2.89, 1 at 3.12 and 1 at 3.20 Å).", "Elemental Cl couldn't be calculated in AM05, so there is no formation energy.", "Magnetism: no moments survive from a start with parallel spins.", "Band gap (AM05): 3.77 eV, indirect, from a point near k = (0, 0.43, 0.33) to the zone-boundary point k = (0.5, 0, 0.5). The least direct gap is 3.91 eV, at a point near k = (0.42, 0, 0.38). Spin–orbit coupling, which is left out, may narrow this gap. In our tests on 186 insulators with lead, pooled over methods from PBE and r²SCAN to hybrids and G₀W₀, it took 0.3 eV off the gap in the median, and up to 1.4. Here k is in the reciprocal axes of the conventional cell."]}, "run_times": {"this_calculation": ["VASP, AM05 single point (12 atoms, 16 k-points, spin-polarised, light settings): 42 s on 16 vCPUs (Intel Xeon).", "The learned potential PET-OMat, finite-difference Hessian to precondition DFT's relaxation, 2 runs (12 atoms): 8 to 12 s each on 4 vCPUs (AMD EPYC).", "VASP, AM05 relaxation, 2 runs (12 atoms): 83 s (60 k-points, 3 steps) and 97 s (16 k-points, 4 steps) on 16 vCPUs (AMD EPYC).", "VASP, AM05 single point with band energies (12 atoms, 45 k-points, bands at 106 k-points): 2.8 min on 16 vCPUs (Intel Xeon).", "Together these used 1.8 vCPU-hours."]}}